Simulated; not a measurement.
{"formula": "Gd4Hf3O12", "space_group": "P-1", "property": "lattice thermal conductivity", "of": {"temperature_K": 600}, "method": {"name": "the phonons' Boltzmann equation with three-phonon, four-phonon and isotope scattering but none by spins, and wave-like tunnelling between branches, on forces from r²SCAN", "program": "The DFT code, phono3py 4.13 and FourPhonon 1.3, with our own scripts for the force constants", "known_error": "In our test of r²SCAN near 300 K on 7 crystals with such strongly damped phonons, it was typically a factor of 1.4 from the measured value, and mostly too low. None of those was a metal or a magnet, or held hydrogen."}, "notes": ["The crystal is taken as perfectly ordered, and any mixing of its elements on one kind of site, as in a solid solution, would usually lower the conductivity, and greatly if their masses differ widely.", "The conductivity is a mean over directions, for the perfect lattice as it is at 0 K, whether or not that survives to this temperature.", "The force constants were fitted to the forces in 70 randomly displaced supercells, with Born charges found by perturbation theory with PBEsol, on the crystal as relaxed in that.", "The forces are those of the antiferromagnetic state that was calculated, at 0 K. Heat that the spins carry is left out, and so is their scattering of phonons. That scattering would lower the lattice's part, above all where the spins are disordered. In our test at 300 K, MnF₂, MnO and MnTe, and NiO and Fe₂O₃ with a U, came out at 0.7 to 1.4 times their measured conductivities, but Cr₂O₃ at 3.4 times.", "The strongest bonds set the cubic forces' share, which says little of a loosely held atom.", "The carriers' medians are weighted by the heat that each mode carries, and that of the free path needn't be the product of the other two. These medians follow whichever modes still carry the heat, so more scattering can raise them.", "Branches are counted from the lowest at each wavevector.", "The phonons' mesh has 343 wavevectors, and a listed mode's share of the heat is that of all its equivalent wavevectors together. The modes nearest Γ also stand for the longer waves that the mesh misses, so their shares, and those of the lowest frequencies, depend on the mesh.", "Tunnelling between branches is in the conductivity, and is left out of the shares of the heat and of the medians.", "The grains' walls are taken to scatter every phonon. The values by axis within one grain have the bulk crystal's tunnelling.", "An element's sites are numbered in the order in which the structure lists them.", "The heat capacity and the diffusivity too are the vibrations' alone.", "Wavevectors q are in the reciprocal axes of the conventional cell.", "The values leave out spin–orbit coupling.", "The remaining notes are on the crystal's structure and ground state.", "The gap in r²SCAN is typically 20 to 30% too narrow, by our tests.", "r²SCAN can choose the wrong magnetic order, or give one to a crystal that really has none."], "caution": "Some of these results are doubtful; see the notes after them.", "structure": {"cell": {"a": 6.347, "b": 6.406, "c": 6.63, "alpha": 99.9, "beta": 97.92, "gamma": 99.96}, "sites": [["Gd", "2i", 0.3003, 0.1344, 0.6093], ["Gd", "2i", 0.384, 0.6996, 0.8677], ["Hf", "1a", 0, 0, 0], ["Hf", "2i", 0.1527, 0.6004, 0.334], ["O", "2i", 0.0114, 0.6813, 0.8724], ["O", "2i", 0.0797, 0.9045, 0.2949], ["O", "2i", 0.1668, 0.4303, 0.5738], ["O", "2i", 0.3116, 0.0638, 0.9412], ["O", "2i", 0.4056, 0.8079, 0.5623], ["O", "2i", 0.4117, 0.584, 0.1824]], "relaxed_in": "r²SCAN", "starting_structure": "a guess, made by putting other elements into another crystal's structure, and relaxing or resizing it with learned potentials"}, "values": {"conductivity_W_per_m_K": 3.5, "conductivity_by_axis_W_per_m_K": {"a": 3.5, "b": 3.9, "c": 3.0}, "principal_conductivities_W_per_m_K": [3.0, 3.5, 4.1], "isotopically_pure_conductivity_W_per_m_K": 3.5, "conductivity_in_100_nm_grains_W_per_m_K": 2.7, "conductivity_by_axis_within_one_100_nm_grain_W_per_m_K": {"a": 2.7, "b": 3.0, "c": 2.4}, "frequency_below_which_heat_is_carried_in_100_nm_grains_cm-1": {"50%": 65, "90%": 173}, "percent_of_heat_by_the_lowest_three_branches_in_100_nm_grains": 66, "lattice_thermal_diffusivity_mm2_per_s": 1.2, "isochoric_heat_capacity_MJ_per_m3_K": 2.87, "heat_carriers": {"median_free_path_nm": 33, "median_speed_km_per_s": 2.8, "median_lifetime_ps": 8.6, "percent_of_heat_capacity_that_carries_half_the_heat": 0.51}, "frequency_below_which_heat_is_carried_cm-1": {"50%": 54, "90%": 146}, "percent_of_heat_by_frequency_cm-1": {"0 to 50": 46, "50 to 100": 35, "100 to 150": 10, "150 to 200": 3, "200 to 250": 1, "250 to 300": 1, "over 300": 5}, "percent_of_heat_by_branch": {"1": 25, "2": 29, "3": 21, "4": 3, "5": 2, "6": 1, "7 to 57": 19}, "modes_that_carry_the_most_heat": [{"branch": 3, "at": "q = (0, 1/7, 0)", "equivalent_wavevectors": 2, "frequency_cm-1": 45, "speed_km_per_s": 5.7, "lifetime_ps": 18, "percent_of_heat": 3.4}, {"branch": 3, "at": "q = (1/7, 0, 0)", "equivalent_wavevectors": 2, "frequency_cm-1": 43, "speed_km_per_s": 5.5, "lifetime_ps": 17, "percent_of_heat": 3.0}, {"branch": 1, "at": "q = (1/7, 0, 0)", "equivalent_wavevectors": 2, "frequency_cm-1": 23, "speed_km_per_s": 3.0, "lifetime_ps": 48, "percent_of_heat": 2.5}, {"branch": 1, "at": "q = (0, 0, 1/7)", "equivalent_wavevectors": 2, "frequency_cm-1": 22, "speed_km_per_s": 2.9, "lifetime_ps": 46, "percent_of_heat": 2.2}, {"branch": 1, "at": "q = (0, 1/7, 0)", "equivalent_wavevectors": 2, "frequency_cm-1": 23, "speed_km_per_s": 3.0, "lifetime_ps": 41, "percent_of_heat": 2.1}, {"branch": 2, "at": "q = (1/7, 0, 0)", "equivalent_wavevectors": 2, "frequency_cm-1": 25, "speed_km_per_s": 3.2, "lifetime_ps": 34, "percent_of_heat": 2.1}, {"branch": 2, "at": "q = (0, 1/7, 0)", "equivalent_wavevectors": 2, "frequency_cm-1": 26, "speed_km_per_s": 3.3, "lifetime_ps": 31, "percent_of_heat": 2.0}, {"branch": 3, "at": "q = (1/7, −1/7, 0)", "equivalent_wavevectors": 2, "frequency_cm-1": 56, "speed_km_per_s": 5.5, "lifetime_ps": 11, "percent_of_heat": 2.0}], "heat_capacity_weighted_anharmonic_linewidth_percent_of_frequency": 4.3, "cubic_forces_at_classical_thermal_displacements_percent_of_harmonic": 20, "four_phonon_percent_of_heat_carrying_phonons_scattering": 7, "tunnelling_percent_of_conductivity": 19}, "ground_state": {"method": "r²SCAN", "program": "dft", "energy_above_hull_meV_per_atom": 0, "magnetic_order": "antiferromagnetic", "kind_of_order_is_decided_in_this_method": false}, "notes_on_the_results": {"notes": ["The direction of the lowest principal value lies 11° from c.", "The conductivity would be 6% higher without four-phonon scattering, and unchanged in the relaxation-time approximation.", "Our own correction for the longest sound waves, which phono3py's mesh samples poorly, gives 14% of the conductivity.", "Tunnelling isn't calculated again for the mean values without four-phonon scattering, with one isotope of each element and in grains, but is held at 0.67 W/(m K).", "By the fitted force constants, the lowest optical mode at Γ is 94 cm⁻¹, with 49% of its kinetic energy on Hf (49% on Hf2) and 42% on Gd (36% on Gd2); and the lowest mode of the waves that double the cell, at q = (0, 0, 1/2), is 61 cm⁻¹, with 46% of its kinetic energy on Hf (32% on Hf1 and 15% on Hf2), 40% on Gd (37% on Gd2) and 14% on O.", "At 600 K its phonons are strongly damped. Heat then also shifts their frequencies, which is left out, and can change the value by a third or more.", "A separate calculation of its harmonic spectrum, by frozen waves, found no imaginary mode at its own wavevectors.", "The remaining notes are on the crystal's structure and ground state.", "Learned potentials relaxed some other structures of this formula and put them higher, and DFT didn't calculate them, so one may still be lower.", "The magnetic order is undecided, since the lowest states are too close to rank with confidence."]}, "run_times": {"this_property": ["Drawing of randomly displaced supercells: 5 s on 4 vCPUs (AMD EPYC).", "r²SCAN single point, 74 runs (spin-polarised): from 34 s (114 atoms, 2 k-points) to 6.5 min (190 atoms, 6 k-points) on 16 vCPUs (AMD EPYC), summing to 1.8 h.", "PBEsol single point, 2 runs (38 atoms, spin-polarised): 17 s (24 k-points) and 46 s (96 k-points) on 16 vCPUs (AMD EPYC).", "PBEsol relaxation (38 atoms, 24 k-points, spin-polarised, 6 steps): 43 s on 16 vCPUs (AMD EPYC).", "PBEsol single point with band energies, 2 runs (38 atoms, 96 k-points, spin-polarised): 66 s (bands at 52 k-points) and 2.0 min (bands at 107 k-points) on 16 vCPUs (AMD EPYC).", "PBEsol DFPT permittivity and Born charges with their ground state (38 atoms, 24 k-points, 32-point k-mesh for the field's response in a reduced basis, spin-polarised): 14 min on 16 vCPUs (AMD EPYC).", "phono3py and FourPhonon, phonon Boltzmann transport with three-phonon scattering and randomly sampled four-phonon processes, after a fit of force constants to given forces (19 atoms, 343 three-phonon q-points): 11 min on 16 vCPUs (Intel Xeon).", "Together these used 36 vCPU-hours."]}}